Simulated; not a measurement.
{"formula": "Ta3VSe8", "space_group": "R-3m", "property": "relaxed structure and formation energy", "method": {"name": "r²SCAN+rVV10", "program": "dft", "known_error": "On layered crystals in our tests, it missed measured formation enthalpies by 0.08 eV per atom and volumes by 1.9% on average. Its competing phases and elements may have used any of our builds. Put on one zero, their energies agreed within 0.13 meV per atom in nine of ten, but about one magnetic run in fifty ended in another state."}, "notes": ["A learned potential took the relaxation's first steps, and DFT finished it. No distortion of lower symmetry was looked for, except any that an order of spins or orbitals brings, so the crystal may be unstable against one.", "The values with spin–orbit coupling rest on a further run, with no atom moved and the spins started along c. All the others leave it out.", "The hull is built from a list of measured and predicted phases of these elements, in the same method. Most of those were relaxed by a learned potential and then loosely by DFT, which in a few left the potential's cell as it was.", "In our tests the cohesive energies of 22 transition metals missed by 0.4 eV per atom on average, and a compound carries its elements' errors in proportion.", "The states at the Fermi level are averaged over about 0.1 eV.", "A label such as Se1 counts that element's sites, in the structure's order.", "The formation energy is relative to bcc Ta, bcc V and trigonal Se.", "Without a U, r²SCAN+rVV10 can turn an insulating sulfide or selenide with moments into a metal, as r²SCAN did GaV₄S₈ in our tests, though most such metals had no gap in HSE06 either.", "r²SCAN+rVV10 can give a metal moments that are too large, or that the real one lacks, and can choose the wrong order."], "caution": "Some of these results are doubtful; see the notes after them.", "structure": {"cell": {"a": 7.005, "c": 19.15}, "sites": [["Ta", "9d", 0.5, 0, 0.5], ["V", "3b", 0, 0, 0.5], ["Se", "6c", 0, 0, 0.2514], ["Se", "18h", 0.1654, 0.8346, 0.5829]], "relaxed_in": "r²SCAN+rVV10", "before_relaxation": {"source": "a calculated one from the Alexandria database", "space_group": "C2/m", "cell": {"a": 12.104, "b": 6.993, "c": 8.08, "beta": 120.5}, "sites": [["Ta", "2a", 0, 0, 0], ["Ta", "4e", 0.25, 0.25, 0], ["V", "2b", 0, 0.5, 0], ["Se", "4i", 0.2477, 0, 0.2386], ["Se", "4i", 0.2576, 0, 0.7682], ["Se", "8j", 0.0032, 0.2544, 0.7679]]}}, "values": {"formation_energy_eV_per_atom": -0.924, "energy_above_hull_meV_per_atom": 11, "cohesive_energy_eV_per_atom": 5.22, "band_gap_eV": 0.0, "states_at_fermi_level_per_eV_per_atom": 0.35, "unenhanced_sommerfeld_coefficient_mJ_per_K2_per_mol_of_atoms": 0.82, "density_g_per_cm3": 7.5, "volume_Å3_per_atom": 22.61, "magnetic_order": "antiferromagnetic", "kind_of_order_is_decided_in_this_method": true, "net_moment_μB_per_formula_unit": 0.0, "formation_energy_with_spin_orbit_eV_per_atom": -0.923, "band_gap_with_spin_orbit_eV": 0.0, "states_at_fermi_level_with_spin_orbit_per_eV_per_atom": 0.34, "dimensions_of_bonding": 2, "is_polar": false, "nearest_neighbours_Å": {"V–Se": 2.56, "Ta–Se": 2.58}, "neighbours": {"Ta": "6 Se (4 at 2.58 and 2 at 2.59 Å) [TaSe₆ octahedron, angles 85 to 95°]", "V": "6 Se at 2.56 Å [VSe₆ octahedron, angles 86 to 94°]", "Se1": "3 Ta at 2.59 Å", "Se2": "1 V at 2.56 Å and 2 Ta at 2.58 Å"}, "shortest_distances_of_other_pairs_Å": {"Ta–Ta": 3.5, "Ta–V": 3.5}, "lowest_mixture_of_other_formulas": [{"formula": "Ta2VSe6", "space_group": "C2/m", "share_of_atoms": 0.75, "formation_energy_eV_per_atom": -0.933, "structure_is_from": "Alexandria"}, {"formula": "TaSe2", "space_group": "P6_3/mmc", "share_of_atoms": 0.25, "formation_energy_eV_per_atom": -0.938, "structure_is_from": "the Materials Project"}], "energy_above_that_mixture_meV_per_atom": 11}, "notes_on_the_results": {"notes": ["The crystal's relaxation began in space group C2/m with 12 atoms in the primitive cell, and ended within 0.03 Å of the higher symmetry of space group R-3m.", "Through its 6 Se, Ta shares edges with 4 Ta and 2 V. Through its 6 Se, V shares edges with 6 Ta.", "The strongest bonds, judged by their lengths, form layers, and the shortest contact between those is Se–Se at 3.75 Å.", "No other structure of this formula was found to lie lower.", "A non-collinear magnetic order, of which none was calculated, is likely to be lower."]}, "run_times": {"relaxation_and_ground_state": ["The learned potential PET-OMat, first guess at the structure, which DFT may not use (12 atoms): 8 s on 4 vCPUs (Intel Xeon).", "r²SCAN+rVV10 single point (12 atoms, 36 k-points, spin-polarised): 19 s on 4 vCPUs (AMD EPYC).", "r²SCAN+rVV10 single point, 14 runs (light settings): from 9 s (12 atoms, 180 k-points) to 56 s (24 atoms, 90 k-points, spin-polarised) on 16 vCPUs, summing to 5.8 min.", "r²SCAN+rVV10 relaxation, 7 runs (spin-polarised): from 21 s (12 atoms, 144 k-points, 2 steps) to 3.2 min (24 atoms, 168 k-points, 4 steps) on 16 vCPUs (AMD EPYC), summing to 11 min.", "r²SCAN+rVV10 relaxation, 2 runs (24 atoms, spin-polarised): 25 min (168 k-points, 4 steps) and 46 min (80 k-points, 8 steps) on 32 vCPUs (AMD EPYC).", "r²SCAN+rVV10 single point (24 atoms, 168 k-points, spin-polarised): 15 min on 32 vCPUs (Intel Xeon).", "r²SCAN+rVV10 single point with band energies (24 atoms, 168 k-points, bands at 265 k-points, spin-polarised): 3.2 min on 16 vCPUs (AMD EPYC).", "r²SCAN+rVV10 single point with density of states (24 atoms, 32 k-points, 256-point k-mesh for the density of states, spin-polarised): 94 s on 16 vCPUs (AMD EPYC).", "r²SCAN+rVV10+SOC single point with density of states (24 atoms, 32 k-points, 256-point k-mesh for the density of states): 3.9 min on 16 vCPUs (AMD EPYC).", "Together these used 53 vCPU-hours."]}}